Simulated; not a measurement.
{"formula": "Ca3MgO4", "space_group": "Cmmm", "property": "spin–orbit splittings at the band edges", "method": {"name": "r²SCAN with spin–orbit coupling", "program": "dft", "known_error": "In our tests on 11 semiconductors with no atom heavier than tellurium, r²SCAN's split-off energies were typically 5% under the measured ones (in Carrier and Wei, arXiv:cond-mat/0403409), while its gaps are usually too narrow, and its spin splittings have had only one test against measurement (Sakano et al., arXiv:1205.3005)."}, "notes": ["The bands, and so the gap, were made self-consistent with spin–orbit coupling, with no atom moved.", "The crystal has an inversion, which with time reversal keeps every level twofold, so no band's spins are split.", "Coordinates of k are in the reciprocal axes of the conventional cell.", "The remaining notes are on the crystal's structure and ground state.", "The gap in r²SCAN is typically 20 to 30% too narrow, by our tests."], "structure": {"cell": {"a": 6.603, "b": 9.329, "c": 3.302}, "sites": [["Ca", "2a", 0, 0, 0], ["Ca", "4f", 0.25, 0.25, 0.5], ["Mg", "2b", 0.5, 0, 0], ["O", "4h", 0.2641, 0, 0.5], ["O", "4i", 0, 0.2577, 0]], "relaxed_in": "r²SCAN", "starting_structure": "a calculated one from the Alexandria database"}, "values": {"r²SCAN_gap_without_the_coupling_eV": 4.47, "r²SCAN_gap_with_the_coupling_eV": 4.46, "valence_top_at": "Γ", "conduction_bottom_at": "zone-boundary point k = (0, 1, 0.5)", "valence_spin_splitting_meV": 0, "valence_spin_splitting_coefficient_α_eV_Å": 0, "conduction_spin_splitting_meV": 0, "conduction_spin_splitting_coefficient_α_eV_Å": 0}, "ground_state": {"method": "r²SCAN", "program": "dft", "energy_above_hull_meV_per_atom": 85, "magnetic_order": "none"}, "notes_on_the_results": {"notes": ["Without the coupling, the valence edge at Γ has three levels within 26 meV. With it, the second pair of levels there lies 14 meV lower than the first, and the third 52 meV lower. The closest fit to one threefold level has a split-off energy of 40 meV. That doesn't count as a value, since unrelated levels can fit so small an energy by chance.", "Without the coupling, the conduction edge isn't a threefold level that lies clear of the other bands, so it gets no split-off energy."]}, "run_times": {"this_property": ["r²SCAN+SOC single point with band energies (8 atoms, 96 k-points, with a search for the band edges over many further k-points): 25 s on 16 vCPUs (AMD EPYC)."]}}